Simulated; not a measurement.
{"formula": "Si2ON2", "space_group": "Cmc2_1", "property": "the elastic constants, and the bulk, shear and Young's moduli, in a hybrid", "method": {"name": "small strains in a hybrid, starting from the crystal as relaxed in HSEsol", "program": "dft", "run_in": "HSEsol", "as_run": ["The DFT code strained the relaxed crystal in HSEsol. Its stresses are corrected for a coarse k-mesh by runs of r²SCAN."], "in_general": "The crystal is strained slightly along each independent direction, in the hybrid that relaxed it and its own magnetic order. Each cell's atoms are relaxed on a coarse k-mesh, and r²SCAN's change of stress on a fine one corrects for that, except in a magnetic or correlated insulator, or where a strain nearly closes r²SCAN's gap. The moduli are Hill's means at 0 K. The DFT code relaxes the crystal and each strained cell's atoms, and gives the stresses. Our own scripts combine them and fit the constants."}, "notes": ["The DFT code strained the relaxed crystal in HSEsol. Its stresses are corrected for a coarse k-mesh by runs of r²SCAN."], "values": {"bulk_modulus_in_GPa": 141, "shear_modulus_in_GPa": 101, "Young's_modulus_in_GPa": 245}, "structure": {"cell": {"a": 8.858, "b": 5.487, "c": 4.838}, "sites": [["Si", "8b", 0.1769, 0.1504, 0], ["O", "4a", 0, 0.2082, 0.0501], ["N", "8b", 0.2192, 0.1237, 0.6555]], "relaxed_in": "HSEsol", "starting_structure": "a measured one from the Crystallography Open Database"}, "notes_on_the_results": {"notes": ["Elastic constants in GPa (atoms relaxed under strains of about 1%, x along a and y in the plane of a and b): C₁₁ = 332, C₁₂ = 86.7, C₁₃ = 56.1, C₂₂ = 254, C₂₃ = 36.5, C₃₃ = 334, C₄₄ = 143, C₅₅ = 63.0, C₆₆ = 79.4.", "A polycrystal, by Hill's mean: bulk modulus 141 GPa, shear modulus 101 GPa, Young's modulus 245 GPa, Poisson's ratio 0.21.", "Held at HSEsol's lattice and not its own, and with its atoms relaxed, r²SCAN gives a bulk modulus of 131 GPa and a shear modulus of 102 GPa."]}, "run_times": {"this_calculation": ["r²SCAN relaxation in a fixed cell for the elastic constants (10 atoms, 160 k-points, 5 steps): 15 s on 4 vCPUs (AMD EPYC).", "r²SCAN relaxation in a fixed cell for the elastic constants, 6 runs (10 atoms, 160 k-points): from 6 s to 9 s (both of those: 5 steps) on 16 vCPUs (AMD EPYC), summing to 46 s.", "HSEsol relaxation in a fixed cell for the elastic constants, 6 runs (10 atoms, 36 k-points): from 30 s (3 steps) to 93 s (6 steps) on 16 vCPUs (AMD EPYC), summing to 5.1 min.", "r²SCAN single point for the elastic constants, 12 runs (10 atoms): from 4 s (36 k-points) to 9 s (160 k-points) on 4 vCPUs (AMD EPYC), summing to 80 s.", "Together these used 1.7 vCPU-hours."]}}